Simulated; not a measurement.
{"formula": "CmTaO4", "space_group": "C2/c", "property": "band gap", "method": {"name": "HSE06, without phonons or spin–orbit coupling, but for the values that name the coupling", "program": "dft", "known_error": "We have no test on such magnets, and in our tests on four magnetic dioxides of actinides HSE06 missed the measured gap by 0.3 eV on average."}, "notes": ["HSE06's band edges were sought on its k-mesh, at points where the ground state's bands lie at or near their edges, and where its own levels pointed to a narrower gap. So a place that symmetry doesn't fix is usually taken from those bands, and is only rough.", "That is with the moments along c, and is only an estimate, since a magnet's band edges may be other states in the two methods.", "Coordinates of k are in the reciprocal axes of the conventional cell.", "The remaining notes are on the crystal's structure and ground state.", "Nearly all the compounds of Cm from which the hull is built are copies of like elements' compounds, so a missing competing phase is likelier than usual.", "r²SCAN can choose the wrong magnetic order, or give one to a crystal that really has none."], "structure": {"cell": {"a": 7.139, "b": 11.247, "c": 5.12, "beta": 130.07}, "sites": [["Cm", "4e", 0, 0.132, 0.25], ["Ta", "4e", 0, 0.5996, 0.25], ["O", "8f", 0.1513, 0.2934, 0.6604], ["O", "8f", 0.2359, 0.4683, 0.2021]], "relaxed_in": "r²SCAN", "starting_structure": "a guess, made by putting other elements into another crystal's structure, with its cell estimated from like compounds, by learned potentials and a fit to DFT's volumes"}, "values": {"band_gap_eV": 5.42, "gap_type": "indirect", "valence_top_at": "zone-boundary point k = (1, 0, −0.5)", "conduction_bottom_at": "zone-boundary point k = (0, 1, 0)", "least_direct_gap_eV": 5.53, "least_direct_gap_at": "near k = (0.22, 1, −0.06)", "band_gap_with_spin_orbit_eV": 4.88}, "ground_state": {"method": "r²SCAN", "program": "dft", "energy_above_hull_meV_per_atom": 0, "band_gap_eV": 3.87, "band_gap_with_spin_orbit_eV": 3.32, "magnetic_order": "antiferromagnetic"}, "notes_on_the_results": {"notes": ["The gap with spin–orbit coupling is HSE06's, less the 0.54 eV that the coupling takes from the gap in r²SCAN on this structure."]}, "run_times": {"this_property": ["HSE06 single point with band energies (12 atoms, 32 k-points, bands at 5 k-points, spin-polarised): 1.9 min on 16 vCPUs (Intel Xeon)."]}}